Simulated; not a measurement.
{"formula": "Lu6WO12", "space_group": "R-3", "property": "point defect", "of": {"defect": "Cl on O's site", "site": ["O", "18f", 0.0338, 0.1836, 0.8852]}, "method": {"name": "r²SCAN supercell at one k-point, searched from several starting structures in PBEsol, relaxed in VASP, given its energies by single points in our DFT code, corrected for its size, and set against HSE06's band edges", "program": "VASP 6.6.1 for the supercells' structures, with our DFT code for their energies, our DFT code for the band edges and the permittivity, and pydefect 0.10.1 for the correction", "known_error": "Twenty donors' levels were 0.15 eV from measured ones on average, but the seven deeper than 0.1 eV were 0.4 off and the worst 1.4; formation energies were 0.5 eV off for Schottky and Frenkel pairs, nearly all in halides, and a like calculation of neutral oxygen vacancies was 0.8 eV off. All those tests but the oxygen vacancies' had VASP's energies for the supercells, and not our DFT code's. The cells weren't relaxed again in our DFT code, which would usually change the energies only slightly. A capture's relaxation and emission peak are more sensitive to that."}, "notes": ["Charges from +1 to −1 were calculated, in a supercell of 76 atoms whose images lie 9.6 Å apart. There, at one mean-value k-point, away from Γ, VASP relaxed eleven defect structures with PBEsol, and then, with r²SCAN, the best at each charge that the defect held. A relaxation stops, often at its first step in the second functional, once it is predicted to gain under 4 meV more in the first or 8 meV in the second, and that gain is counted. One that runs out of steps may have up to 50 meV left. The size correction (after Kumagai and Oba) uses a static permittivity of 18 to 27 by axis. Of two sites it is on the one that is lowest at a charge of +1, by 0.60 eV in PBEsol. Its other charges were started only there, and on another site its levels may differ.", "Only the nearest neighbours are listed, so longer bonds may be left out. In such a compound of W, HSE06's gap may be too wide as well as too narrow, and the levels' depths err with it. The edges' error also passes into the formation energies of charged states, and of those with a shallow or localised carrier.", "The remaining notes are on the crystal's structure and ground state.", "In a wide-gap oxide of Ti, V, Nb, Ta, Mo or W, the gap in r²SCAN is typically 0 to 15% below the measured edge of absorption, by our tests.", "With spin–orbit coupling a gap in r²SCAN is usually too narrow, so it needn't be nearer the real one than the gap without."], "caution": "Some of these results are doubtful; see the notes after them.", "structure": {"cell": {"a": 9.601, "c": 9.118}, "sites": [["Lu", "18f", 0.0395, 0.2535, 0.6422], ["W", "3a", 0, 0, 0], ["O", "18f", 0.0301, 0.2209, 0.3981], ["O", "18f", 0.0338, 0.1836, 0.8852]], "relaxed_in": "r²SCAN", "starting_structure": "a calculated one from the Alexandria database"}, "values": {"host_band_gap_eV": 4.32, "stable_charges": [1, 0], "further_charges_may_be_stable": true, "transition_levels": [{"charges": "+1/0", "above_valence_band_eV": 3.62, "below_conduction_band_eV": 0.69}], "formation_energy_with_fermi_level_at_valence_band_top_eV": {"+1": -1.25, "0": 2.38}, "formation_energy_with_fermi_level_in_mid_gap_eV": 0.91, "growth_for_these_energies": {"favours_the_defect": "most", "chemical_potentials_from_elements_at_0_K_eV": {"Cl": -2.16, "O": -3.38}, "in_equilibrium_with": ["elemental W", "solid LuOCl (structure by analogy)"]}, "unpaired_electrons": {"+1": 0, "0": 1}, "capture_of_a_carrier": {"charge_before": 0, "captures": "hole", "zero_phonon_line_eV": 3.63, "relaxation_energy_eV": null, "mean_phonon_energy_meV": null, "huang_rhys_factor": null, "classical_barrier_to_nonradiative_capture_eV": null, "emission_peak_if_radiative_eV": null, "emission_width_at_300_K_eV": null}}, "ground_state": {"method": "r²SCAN", "program": "our DFT code", "energy_above_hull_meV_per_atom": 0, "magnetic_order": "none"}, "notes_on_the_results": {"notes": ["Aligned by the mean electrostatic potential, HSE06's valence-band top lies 0.96 eV below r²SCAN's, and its conduction-band bottom 0.40 eV above r²SCAN's, whose gap is 2.96 eV with the supercell's settings. These values leave out spin–orbit coupling, which narrows the ground state's gap by 0.24 eV. Unless it is said below, a deep level stays put while those edges move, so its depth changes by that edge's shift.", "The formation energies and levels are from single points in our DFT code with r²SCAN, at the same k-point, on the structures that VASP relaxed: the perfect cell's and the defect's at charges of +1 and 0. The elements' energies are our DFT code's too, as the chemical potentials are. The structures, the spins, the orbitals that decide which states count and the relaxation that follows a capture are VASP's. So are r²SCAN's own gap and band edges above. Any other structure's energy is VASP's, plus the two codes' difference at the nearest of those charges.", "At a charge of +1, it has 1 W at 2.45 Å, 3 Lu at 2.52 to 2.71 Å and 7 O at 2.74 to 2.97 Å, where O had 1 W at 1.93 Å, 3 Lu at 2.31 to 2.68 Å and 7 O at 2.65 to 3.13 Å. At a charge of 0, with one unpaired electron and 82% of the atoms' spin on one W, it has 1 W at 2.42 Å, 3 Lu at 2.49 to 2.72 Å and 5 O at 2.76 to 2.94 Å, where O had 1 W at 1.93 Å, 3 Lu at 2.31 to 2.68 Å and 5 O at 2.65 to 3.13 Å.", "At a charge of 0 the defect can capture a hole from the valence-band top, which frees 3.63 eV. The energy that the atoms then give to phonons is too sensitive to the small forces that were left on the initial structure, so it isn't given, and nor is what follows from it. Any error in HSE06's gap passes into these energies.", "At a charge of −1 the extra electrons spread widely from each of the search's usual starting structures that settled in PBEsol, whose conduction band lies too low. So four distorted starting structures were relaxed again at a k-point where that band lies 0.07 eV higher. None gave a settled structure with those electrons localised in the gap. A DX centre isn't ruled out.", "Cl₂ and O₂ are taken as no richer than at 1000 K and 1 bar, and all else is at 0 K. With the Fermi level less than 1.25 eV above the valence-band top its energy is below zero, so it would form until it had pushed the Fermi level back. The supercell's shape and volume were held, and the strain around this Cl reaches its images, so the formation energies may be too high or too low."]}, "run_times": {"this_property": ["Our DFT code, r²SCAN single point, 4 runs: from 7 s (19 atoms, 54 k-points) to 49 s (76 atoms, 1 k-point, spin-polarised) on 4 vCPUs, summing to 1.7 min.", "Our DFT code, HSE06 single point with band energies (19 atoms, 3×3×3 k-mesh, bands at 4 k-points): 88 s on 16 vCPUs (AMD EPYC).", "Our DFT code, r²SCAN single point with band energies (19 atoms, 100 k-points, bands at 4 k-points): 15 s on 4 vCPUs (AMD EPYC).", "Our DFT code, r²SCAN DFPT Γ-point phonons, permittivity and Born charges with their ground state (19 atoms, 54 k-points, further k-points of its own for the field's response): 4.3 min on 4 vCPUs (Intel Xeon Platinum 8488C).", "pydefect, finite-size charge corrections, 13 runs: 2 to 3 s each on 4 vCPUs, summing to 30 s.", "Its runs, timed or not, include those on the perfect crystal, and any on an element, but not those behind its hull of competing phases."]}}